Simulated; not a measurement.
{"subject": "Segregation of S in place of Ti to the coincidence interface of C54 TiSi2(001) with N-terminated TiN(111)", "series": ["Guests in place of Ti at the coincidence interface of C54 TiSi2(001) with N-terminated TiN(111), in which the guest changes", "S in place of Ti at the interfaces of TiSi2 (C54), in which the other material or the faces that meet changes"], "method": "Plane-wave PAW r²SCAN, at a cutoff of 510 eV, with no spin–orbit coupling, zero-point energy or entropy. The periodic cell has 253 sites and one guest for every 1.38 nm² of the interface, 12.6 Å from its images. Its size is fixed, and its second interface, whose atoms are held, is 11.9 Å away across the TiSi2. The learned potential PET-MAD proposed forms at the interface from 65 starts. r²SCAN relaxed 7 of those forms, mostly the likeliest to be lowest. The perfect crystal, in a cell of 96 sites, was searched likewise. Throughout, the perfect crystal included, the guest replaces one Ti atom. It may prefer another sort of site, which isn't compared here. A guest beside a vacancy wasn't tried, and a large one may lie lower there. Nor was it tried on the sites of the TiN or inside that, where it may lie lower. Relaxations ran to 0.015 eV/Å, looser than the program's default, on 4 k-points with a Gaussian smearing of 0.25 eV. Each energy is a single point on 21 k-points, at a smearing of 0.15 eV, with a search for lower electronic states, extrapolated to no smearing. In those the program solves a few k-points and interpolates to the rest, which isn't its default, and the search's trials take a coarser mesh. The other cells' meshes are about as dense. The other methods are such single points on r²SCAN's lowest structures, scaled to their own volume of TiSi2: PBEsol (480 eV, lengths × 0.996) and RPBE (480 eV, lengths × 1.0114). Neighbours are an element's atoms up to 1.25 times as far as its nearest. A segregation energy is a form's energy less that of the guest's lowest form in the perfect crystal, so a negative one means that the interface binds it. Whether the guest would dissolve or precipitate isn't tested.", "known_errors": "In our tests on 6 cases at interfaces, twice the area moved the lowest segregation energy by 0.04 eV on average (8% of the mean size, and at most 0.11 eV), and the change in the work of separation by 0.07 eV on average (8% of the mean size, and at most 0.18 eV). Harder searches on other potentials found a form over 0.05 eV lower, in the bulk or at the interface, in none of 20 random cases, and on the faces in 4 of 20. None of those tests had a compound wire or SiO2. ", "lab_check": "Too few measurements could be compared to pass or fail our segregation energies at interfaces. Against the only one, a loosely measured enthalpy at Al's interface with Al₂O₃, r²SCAN bound the guest too weakly, by 57% of the measured size.", "clean_interface": {"method": "r²SCAN", "surface_cells_of_wire_and_partner": [7, 19], "angle_between_their_shortest_lattice_vectors_deg": 4.2, "wire_strain_percent": 0, "partner_principal_strains_percent": [-3.1, -3.6], "wire_thickness_A": 11.9, "partner_thickness_A": 9.1, "wire_atoms_in_a_full_layer": 21, "wire_atoms_added_at_the_interface": -6, "wires_outer_layers": [{"atoms": 15, "spacing_from_the_partners_first_layer_A": 1.25}], "pairs_across_the_interface": {"Si-N": {"shortest_A": 1.71, "within_2.18_A": {"pairs_per_nm2": 8.7, "mean_A": 1.79}}, "Si-Ti": {"shortest_A": 2.63, "within_3.25_A": {"pairs_per_nm2": 7.3, "mean_A": 2.9}}, "Ti-N": {"shortest_A": 1.96, "within_2.77_A": {"pairs_per_nm2": 17.4, "mean_A": 2.04}}, "Ti-Ti": {"shortest_A": 2.81, "within_3.84_A": {"pairs_per_nm2": 17.4, "mean_A": 2.94}}}, "parted_face": "The faces keep the interface's own arrangement or number of atoms, so they aren't both perfect.", "work_of_adhesion_against_a_perfect_face_J_m2": 3.46, "work_of_parting_one_layer_within_the_wire_J_m2": 2.88, "doubts": ["Some of these results are doubtful; see the notes after them."], "found_by": "learned potentials' searches over translations and the number of the wire's formula units, with the lowest forms relaxed in r²SCAN. The orientation and termination were chosen, and the interface was kept sharp.", "antisites": "The clean interface already has Ti on a site of the crystal's Si (0.5 Å from the plane) and Si on sites of the crystal's Ti (2.7 to 3.0 Å from the plane). Sites here are named by their atoms in the clean cell. So a guest or vacancy in such an atom's place is really on the other sublattice, and its binding includes that antisite's removal, while the other element in its place restores the crystal's order.", "notes_on_the_results": {"doubts": ["At this strain the bare N-terminated face is metastable. "]}}, "doubts": ["Some of these results are doubtful; see the notes after them."], "in_the_perfect_crystal": [{"form": "in place of Ti", "r²SCAN": {"site_without_the_guest": {"neighbours": "10 Si at a mean 2.67 Å and 4 Ti at a mean 3.19 Å", "Voronoi_volume_A3": 14.0}, "guest_off_that_site_A": 0.98, "guest_to_neighbours_A": {"Si": [2.15, 2.15], "Ti": [2.62, 2.62]}, "guest_Voronoi_volume_A3": 15.4, "largest_move_of_the_host_A": 0.37, "guest_Bader_charge_e": -1.48}}], "at_the_interface": [{"form": "in place of Ti, 1.6 Å from the plane", "such_places_per_nm2": 0.73, "r²SCAN": {"site_without_the_guest": {"neighbours": "3 N at a mean 2.02 Å and 3 Si at a mean 2.73 Å", "Voronoi_volume_A3": 12.8}, "guest_off_that_site_A": 1.19, "guest_to_neighbours_A": {"Si": [2.17, 2.31], "Ti": [2.49, 2.54], "N": [2.7, 3.01, 3.15]}, "guest_Voronoi_volume_A3": 15.5, "largest_move_of_the_host_A": 0.77, "guest_Bader_charge_e": -1.35, "segregation_energy_eV": -2.22}}, {"form": "off its site, 1.5 Å from the plane, with one Ti site left empty 2.2 Å away", "such_places_per_nm2": 0.73, "r²SCAN": {"site_without_the_guest": {"neighbours": "3 N at a mean 2.04 Å and 4 Si at a mean 2.77 Å", "Voronoi_volume_A3": 12.6}, "guest_off_that_site_A": 2.22, "guest_to_neighbours_A": {"Si": [2.15, 2.18], "Ti": [2.45, 2.62], "N": [2.63, 2.87]}, "guest_Voronoi_volume_A3": 15.5, "largest_move_of_the_host_A": 0.79, "guest_Bader_charge_e": -1.45, "segregation_energy_eV": -1.81}}, {"form": "in place of Ti, 1.9 Å from the plane", "such_places_per_nm2": 0.73, "r²SCAN": {"site_without_the_guest": {"neighbours": "10 Si at a mean 2.63 Å and 2 Ti at a mean 3.21 Å", "Voronoi_volume_A3": 13.9}, "guest_off_that_site_A": 1.04, "guest_to_neighbours_A": {"Si": [2.2, 2.24, 2.28], "N": [2.95, 3.07, 3.12]}, "guest_Voronoi_volume_A3": 16.4, "largest_move_of_the_host_A": 0.84, "guest_Bader_charge_e": -1.42, "segregation_energy_eV": -1.76}}, {"form": "off its site, 1.7 Å from the plane, with one Ti site left empty 2.3 Å away", "such_places_per_nm2": 0.73, "r²SCAN": {"site_without_the_guest": {"neighbours": "3 N at a mean 2.04 Å and 6 Si at a mean 2.90 Å", "Voronoi_volume_A3": 12.9}, "guest_off_that_site_A": 2.31, "guest_to_neighbours_A": {"Si": [2.19, 2.21, 2.36], "Ti": [2.62, 2.67], "N": [2.77, 2.9, 3.36]}, "guest_Voronoi_volume_A3": 14.8, "largest_move_of_the_host_A": 0.49, "guest_Bader_charge_e": -1.5, "segregation_energy_eV": -1.47}}, {"form": "off its site, 1.6 Å from the plane, with one Ti site left empty 2.6 Å away", "such_places_per_nm2": 0.73, "r²SCAN": {"site_without_the_guest": {"neighbours": "10 Si at a mean 2.65 Å and 3 Ti at a mean 3.09 Å", "Voronoi_volume_A3": 13.9}, "guest_off_that_site_A": 2.65, "guest_to_neighbours_A": {"Si": [2.19, 2.25, 2.52], "Ti": [2.45, 2.57], "N": [2.69, 2.84]}, "guest_Voronoi_volume_A3": 15.0, "largest_move_of_the_host_A": 0.98, "guest_Bader_charge_e": -1.48, "segregation_energy_eV": -1.37}}, {"form": "off its site, 2.0 Å from the plane, with one Ti site (the tightest) left empty 2.6 Å away", "such_places_per_nm2": 0.73, "r²SCAN": {"site_without_the_guest": {"neighbours": "3 N at a mean 2.03 Å and 4 Si at a mean 2.74 Å", "Voronoi_volume_A3": 12.3}, "guest_off_that_site_A": 2.56, "guest_to_neighbours_A": {"Si": [2.26, 2.28, 2.32], "Ti": [2.4], "N": [2.88]}, "guest_Voronoi_volume_A3": 16.3, "largest_move_of_the_host_A": 1.13, "guest_Bader_charge_e": -1.4, "segregation_energy_eV": -1.21}}, {"form": "in place of Ti, 2.3 Å from the plane (the roomiest site)", "such_places_per_nm2": 0.73, "r²SCAN": {"site_without_the_guest": {"neighbours": "9 Si at a mean 2.65 Å and 6 Ti at a mean 3.48 Å", "Voronoi_volume_A3": 14.7}, "guest_off_that_site_A": 1.28, "guest_to_neighbours_A": {"Si": [2.3, 2.31, 2.55, 2.71], "Ti": [2.53, 2.78]}, "guest_Voronoi_volume_A3": 15.7, "largest_move_of_the_host_A": 1.28, "guest_Bader_charge_e": -1.29, "segregation_energy_eV": -1.09}}], "lowest_form": {"segregation_energy_eV": {"r²SCAN": -2.22, "PBEsol": -1.83, "RPBE": -2.07}, "agreement": "The methods agree on the sign. In r²SCAN, PBEsol and RPBE the interface binds the guest. They span 0.39 eV, or 18% of the largest."}, "cohesion": {"method": "The cell is parted between its two materials by 13 Å of vacuum, with a dipole correction, and relaxed. The change in the work of separation is the guest's energy on the faces less that in its lowest form at the interface (Rice and Wang's measure), so a positive one strengthens it and a negative one embrittles it. This is ideal brittle parting, with no plasticity, and it matters only as far as the guest gathers there. r²SCAN relaxed 5 of the potential's forms on the faces. The two materials stay joined at the cell's second interface.", "lab_check": "This sort missed its lab check, of the sign of a guest's effect on adhesion. With the guest in the lowest form that counted on either face, r²SCAN (in some cases r²SCAN+rVV10) had the right sign in 12 of 13 cases where it lowers a measured adhesion, and in 6 of 11 where it raises one (3 of 11 before we found values on oxides' faces unsound, and stopped counting them). With the guest kept on the wire's face those were 9 of 13 and 9 of 11. Most of the measurements are loose, and a bare face can be far more reactive than a real one.", "doubts": ["Some of these results are doubtful; see the notes after them."], "with_the_guest_on_the_face_of_the_wire": {"form": "0.2 Å beyond the outermost plane of the face of TiSi2, with one Ti site left empty 3.2 Å away", "r²SCAN": {"site_without_the_guest": {"neighbours": "7 Si at a mean 2.67 Å and 4 Ti at a mean 3.12 Å"}, "guest_off_that_site_A": 3.17, "guest_to_neighbours_A": {"Si": [2.21], "Ti": [2.38, 2.51]}, "largest_move_of_the_host_A": 1.61, "guest_Bader_charge_e": -1.25, "change_in_work_function_eV": 0.2, "segregation_energy_eV": -5.96}, "change_in_work_of_separation_eV_per_guest": {"r²SCAN": -3.74, "PBEsol": -3.71, "RPBE": -3.6}, "at_this_coverage": {"r²SCAN": {"J_m2": -0.44, "percent_of_the_clean_work": -10.1}}, "agreement": "The methods agree on the sign. In r²SCAN, PBEsol and RPBE it lowers the work of this parting, which may not be the easiest. They span 0.14 eV, or 4% of the largest."}, "with_the_guest_on_the_face_of_the_other_material": "No form there counted, so there's no value, though that parting may be the easier one.", "notes_on_the_results": {"doubts": ["A form that counts on the faces moves three or more of the host's atoms by over 0.6 Å in this narrow cell, so its energy may depend on the coverage. ", "In r²SCAN and RPBE, on the faces, the cell without the guest is magnetic, which may be an artefact.", "The clean TiSi2 parts more easily within itself, so this isn't where the joint would break, and its own atoms may also gain by staying on the other face.", "So its faces are metastable, and the value of a guest that disturbs them is unsure by up to about 3.9 eV."]}}, "structure": {"about": "The lowest form at the interface, relaxed in r²SCAN, in Å, from the guest outwards. The interface is normal to z.", "cell": [[11.873, 4.132, 0.0], [2.315, 12.397, 0.0], [0.306, 0.094, 21.004]], "atoms": "S 0.00 0.00 0.00; Si 1.51 -0.90 -1.28; Si -1.88 0.72 -1.13; Ti 1.26 1.79 -1.19; Ti 0.82 -2.11 1.16; N 0.98 -0.64 2.43; N -2.01 -0.35 2.22; Si 0.61 2.87 1.07; Ti -2.11 -2.03 1.12; N -0.24 2.09 2.34; Si -1.10 -2.59 -1.43; Si -0.89 3.21 -0.94; Si 1.14 0.38 -3.32; Si -1.08 -0.87 -3.26; Si 2.97 1.88 0.68; Ti -3.40 0.61 1.03; Si 3.52 0.31 -1.01; N -0.68 -2.93 2.20; Ti -0.62 -1.24 3.49; Ti 1.06 1.00 3.46; Si -3.43 -1.23 -0.99; Ti -1.13 1.79 -3.27; N 2.59 1.79 2.36; Ti -1.86 1.32 3.35; Si 1.14 -3.78 -1.07; Ti 1.18 -2.40 -3.28; Ti 3.58 -2.38 -1.05; N 2.24 -3.15 2.25; Ti 2.33 -1.54 3.58; N -3.27 2.24 2.22; N 3.87 -0.89 2.33; Si 3.76 -2.42 1.40; Si -3.50 0.33 -3.18; Si -4.14 2.04 -1.16; N -0.46 0.37 4.73; Si 1.24 3.17 -3.37; Si 3.21 3.33 -1.34; Si 1.10 4.53 -1.34; N 1.30 4.35 1.92; Si -1.97 4.50 0.69; Si 3.62 -1.01 -3.25; N -3.58 -2.69 2.25; Ti -3.46 -1.07 3.55; Si -3.21 -3.88 -0.87; Ti -0.27 3.71 3.53; Ti 3.63 1.73 -3.23; Ti 0.62 -3.91 3.42; N 0.80 -2.27 4.74; N -4.83 -0.15 2.26; Ti -3.53 -2.44 -3.21; N 2.46 0.13 4.75; Ti 4.00 0.83 3.46; Ti 5.25 -0.07 1.05; Si -1.27 -3.95 -3.40; Ti 2.04 -4.88 1.11; Ti -5.03 -1.73 1.04; N -1.65 4.59 2.38; Ti -2.17 -3.67 3.40; N -2.07 -2.04 4.74; Si 0.05 1.14 -5.46; N 1.17 2.74 4.72; Ti 2.68 3.46 3.50; Si -1.17 -5.41 -1.06; Si -0.03 -1.68 -5.40; Si -3.42 3.20 -3.22; Si -1.21 4.47 -3.33; Ti -4.63 3.29 1.10; N -3.34 0.59 4.73; N -1.74 2.94 4.72; Ti -2.35 -0.29 -5.36; Ti 2.41 -0.30 -5.39; Si 4.29 4.13 0.65; Ti -3.15 3.85 3.49; N 5.45 1.55 2.24; Si 3.54 -3.78 -3.21; Ti -4.80 1.51 3.44; Si 2.12 5.65 0.95; Ti 0.94 -0.61 6.03; Si 1.27 -5.08 -3.28; Ti -0.33 2.00 5.95; Ti -1.94 -0.37 6.01; N -2.41 -5.39 2.29; N 4.16 4.19 2.37; Si 2.40 2.43 -5.43; Si -2.41 2.45 -5.43; Ti 3.51 -4.15 3.60; Si -3.65 -5.35 1.05; N 3.72 -2.49 4.81; Si -2.32 -3.05 -5.44; N -0.83 -4.65 4.71; Si 2.45 -3.04 -5.42; Si -6.03 -2.57 -1.37; Si 3.54 4.58 -3.37; Ti -0.69 -2.97 5.97; Ti 0.01 3.86 -5.49; N 4.05 2.51 4.73; Ti 2.53 1.78 5.98; Ti 3.50 5.83 -1.17; Ti 1.19 5.89 -3.41; Ti -4.99 -3.48 3.46; Si -3.47 -5.14 -3.31; Ti 0.06 -4.45 -5.47; N -4.94 -1.82 4.75; N 2.04 -4.88 4.75; Si -4.67 1.11 -5.27; N -0.11 5.35 4.74; N 5.35 -0.09 4.74; Ti 1.32 6.13 3.46; Ti 3.83 -0.82 6.01; Ti 2.20 -3.22 6.02; Ti -3.21 2.20 6.03; Ti 5.57 3.21 3.45; Si 4.83 1.10 -5.41; Si -4.73 -1.73 -5.33; N -4.63 3.15 4.77; Si 4.72 -1.69 -5.40; N 1.03 1.05 7.23; N -0.58 -1.32 7.24; N -3.68 -4.43 4.75; N 2.75 5.13 4.70; Ti -3.57 -2.76 5.99; Ti -3.52 -6.52 -1.23; Si 6.05 4.37 -0.88; N -5.09 -5.13 2.12; Ti 1.28 4.40 5.99; Si 6.05 3.20 -3.22; Ti -0.01 -0.25 -7.59; N -1.84 1.27 7.26; N 2.82 6.72 2.21; Ti -4.83 -0.16 6.01; Ti -1.60 4.63 5.99; N 2.33 -1.56 7.24; Si -5.98 -3.94 -3.33; Si -5.83 -5.23 -1.15; Si -2.32 1.09 -7.51; Si -0.05 2.48 -7.59; Si 2.45 1.12 -7.52; Si 2.43 5.24 -5.54; Si -2.35 -1.65 -7.49; Ti -3.85 -6.11 3.55; Si 2.32 -1.70 -7.52; Ti 4.29 5.86 3.48; N -0.22 3.64 7.20; Si 0.03 -2.99 -7.50; N -3.45 -1.10 7.25; Ti -4.75 3.85 -5.34; Ti 4.81 3.81 -5.36; N 0.70 -3.93 7.20; Ti 5.44 1.57 5.98; N 3.95 0.84 7.24; Si -2.39 -5.80 -5.52; Ti -2.32 -5.40 5.95; N -2.18 -3.71 7.20; Ti 4.15 4.19 5.98; N 2.65 3.45 7.20; Ti -4.71 -4.46 -5.43; Ti -0.44 0.33 8.49; Ti -4.71 -0.28 -7.41; Ti 2.44 0.13 8.45; N -3.11 3.87 7.27; N -4.72 1.49 7.29; Ti 0.80 -2.26 8.48; Ti 2.35 3.82 -7.64; N 5.64 4.90 4.76; Ti 5.94 5.84 -3.12; Ti -2.45 3.82 -7.68; Ti 1.18 2.72 8.44; Ti 4.74 -0.30 -7.60; Ti -2.07 -2.08 8.51; N 5.74 6.64 2.26; Ti -1.74 2.94 8.44; N 3.57 -4.15 7.28; Si -4.84 2.39 -7.36; N 5.22 -1.78 7.28; Ti 2.38 -4.45 -7.62; Ti -2.32 -4.39 -7.70; Si 4.71 2.42 -7.49; Ti -3.38 0.55 8.56; Si -0.03 5.33 -7.61; Si -4.68 -2.98 -7.46; Si 5.67 7.36 -1.06; Ti -5.89 -6.55 -3.26; Si 4.79 -2.98 -7.53; Ti 2.89 6.77 5.94; N 1.40 6.06 7.17; N -5.05 -3.51 7.24; Ti -5.19 -5.18 6.04; Ti -6.59 -5.91 3.57; Ti 3.72 -2.48 8.51; Ti -0.81 -4.68 8.39; N 5.54 3.26 7.23; Ti 4.04 2.52 8.46; N 0.94 -0.60 9.64; Si 4.75 6.54 -5.39; Si 1.16 -0.92 -9.66; Si -1.22 0.53 -9.72; Si -6.00 -7.77 -0.98; N -5.30 -6.87 4.79; Ti -0.06 5.29 8.42; Ti 1.27 1.79 -9.74; Ti -4.95 -1.86 8.49; Ti 2.05 -4.85 8.52; N -0.68 -3.04 9.53; N 2.56 1.80 9.53; Ti -1.16 -2.31 -9.72; Ti 5.36 -0.11 8.51; Si -3.47 -0.98 -9.48; Si -4.65 -7.18 -5.45; N -3.79 -6.14 7.25; Ti -4.62 3.17 8.55; N 4.25 5.86 7.27; Ti -3.66 -4.49 8.46; Ti 2.75 5.11 8.49; Si 4.75 5.19 -7.53; N -0.35 1.97 10.13; N -3.19 2.20 9.57; Si 1.22 -3.42 -9.67; N -1.95 -0.41 10.16; Si 2.32 6.57 -7.68; Ti -3.64 1.80 -9.54; Si 3.50 0.30 -9.77; N 2.23 -3.18 9.70; N -6.90 -7.50 2.34; N 3.83 -0.73 9.76; Si -1.34 3.32 -9.92; N -3.56 -2.87 9.58; Ti 3.49 -2.34 -9.75; N 1.28 4.34 9.61; Ti 5.77 6.57 6.06; Si -4.80 -5.87 -7.60; Si 1.07 4.62 -9.67; N -1.47 4.52 9.72; Si 3.67 3.14 -9.68; Si -3.63 -3.36 -9.69; N -4.95 -0.23 9.79; N 5.43 1.55 9.55; N 0.46 -5.54 9.71; N -2.19 -5.42 9.64; Si -4.14 4.27 -9.62; Ti 5.63 4.90 8.52; Si -1.17 -5.25 -10.01; N 4.09 4.18 9.75; Ti -5.91 -2.23 -9.69; Ti -6.79 -7.57 6.02; Ti 3.61 5.80 -9.90; Si -5.70 -4.79 -9.61; Ti -5.26 -6.87 8.55; N -5.09 -5.25 9.74; Si 6.09 4.46 -9.58; Ti -3.63 -6.39 -9.94; N 5.66 6.63 9.69; Si 5.89 6.85 -9.62; N -6.75 -7.48 9.81"}, "notes_on_the_results": {"doubts": ["A form that counts at the interface moves three or more of the host's atoms by over 0.6 Å in this narrow cell, so its energy may depend on the coverage. "]}, "run_times": ["relaxations with the learned potential PET-MAD, which propose the guest's sites, 3 runs (96 to 253 atoms): 74 to 1,302 s each on 16 vCPUs (AMD EPYC, Intel Xeon).", "r²SCAN relaxation, 4 runs (96 atoms): 71 to 234 s each on 8 vCPUs (AMD EPYC, Intel Xeon).", "r²SCAN single point, with a search for lower electronic states, in the DFT code, 2 runs (96 atoms): 318 to 859 s each on 8 vCPUs (AMD EPYC, Intel Xeon).", "PBEsol stresses of the perfect crystal, for its lattice, in the DFT code (6 atoms): 76 s on 16 vCPUs (AMD EPYC).", "PBEsol single point, with a search for lower electronic states, in the DFT code, 2 runs (96 atoms): 182 to 376 s each on 8 vCPUs (AMD EPYC, Intel Xeon).", "RPBE stresses of the perfect crystal, for its lattice, in the DFT code (6 atoms): 59 s on 16 vCPUs (AMD EPYC).", "RPBE single point, with a search for lower electronic states, in the DFT code, 2 runs (96 atoms): 148 to 697 s each on 8 vCPUs (AMD EPYC, Intel Xeon).", "r²SCAN relaxation, 9 runs (253 atoms): 21 to 107 s each on one H100.", "r²SCAN relaxation, 17 runs (253 atoms): 404 to 3,581 s each on 16 vCPUs (AMD EPYC, Intel Xeon).", "r²SCAN single point, with a search for lower electronic states, in the DFT code, 8 runs (253 atoms): 696 to 2,483 s each on 32 vCPUs (AMD EPYC, Intel Xeon).", "PBEsol single point, with a search for lower electronic states, in the DFT code, 4 runs (253 atoms): 35 to 71 s each on one H100.", "PBEsol single point, with a search for lower electronic states, in the DFT code (253 atoms): 901 s on 32 vCPUs (Intel Xeon).", "RPBE single point, with a search for lower electronic states, in the DFT code, 4 runs (253 atoms): 37 to 83 s each on one H100.", "RPBE single point, with a search for lower electronic states, in the DFT code (253 atoms): 505 s on 32 vCPUs (AMD EPYC).", "r²SCAN single point, with a search for lower electronic states, in the DFT code, in which at least one calculation stopped for want of memory (253 atoms): 2,854 s on 32 vCPUs (Intel Xeon).", "r²SCAN single point, with a search for lower electronic states, in the DFT code, 3 runs (253 atoms): 92 to 163 s each on one H100."]}